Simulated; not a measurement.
{"formula": "K4Ce3DyS8", "space_group": "R-3m", "property": "effective masses", "method": {"name": "r²SCAN+rVV10 without spin–orbit coupling or phonons, as the bare bands' conductivity masses, averaged over each edge's carriers at 300 K", "program": "Our DFT code and BoltzTraP2 26.3.1", "known_error": "We have no test on magnets or on bands as narrow as its holes', whose masses depend strongly on the functional, and whose real carriers often hop as small polarons."}, "notes": ["A carrier's mass is the harmonic mean over directions.", "The distance to the next band is the least at one k-point, among the states within 0.1 eV of the edge.", "A density-of-states mass is that of one band with both spins which would hold as many carriers.", "Real 4f levels, which are left out, can lie within the gap, and then take the place of a band edge.", "The moments are held in their order, which a real crystal may have lost at 300 K. Another order, even of nearly the same energy, can halve or double a heavy mass.", "Values are capped at 50 mₑ. A heavier mass is only rough, and the interpolation's noise can make it far too light.", "The calculated cell is nearly 4 copies of a smaller one. That folds the bands, so the next band can be the same one, brought from another wavevector.", "The remaining notes are on the crystal's structure and ground state.", "Dy is calculated as trivalent, with its 4f electrons held in the core, so their moment and levels are left out. Its PAW file is pslibrary's, regenerated with an added f projector that was set by agreement with VASP.", "r²SCAN leaves the 4f electron of trivalent Ce at the Fermi level, which can make an insulator a metal. A partly filled 4f shell has several states in r²SCAN, and a calculation can end in one that is up to 0.1 eV per atom above the lowest.", "Beside the open 4f shell of trivalent Ce, Eu or Yb, the gap in r²SCAN+rVV10 usually opens at the 4f levels, and was 4 to 8 times too narrow in our tests on five oxides.", "r²SCAN+rVV10 can choose the wrong magnetic order, or give one to a crystal that really has none."], "caution": "Some of these results are doubtful; see the notes after them.", "structure": {"cell": {"a": 8.338, "c": 21.783}, "sites": [["K", "3a", 0, 0, 0], ["K", "9e", 0.5, 0, 0], ["Ce", "9d", 0.5, 0, 0.5], ["Dy", "3b", 0, 0, 0.5], ["S", "6c", 0, 0, 0.2372], ["S", "18h", 0.162, 0.838, 0.5691]], "relaxed_in": "r²SCAN+rVV10", "starting_structure": "a calculated one from the Alexandria database"}, "values": {"electron_mass_mₑ": 1.1, "electron_masses_by_direction_mₑ": {"in the ab plane": 1.1, "along c": 1.1}, "electron_density_of_states_mass_mₑ": 0.62, "effective_density_of_conduction_states_at_300_K_per_cm3": 1.2e+19, "distance_to_the_next_conduction_band_of_its_spin_eV": 0.03, "distance_to_the_conduction_bottom_of_the_other_spin_eV": 0.13, "hole_mass_mₑ": "over 50", "hole_masses_by_direction_mₑ": {"in the ab plane": "over 50", "along c": "over 50"}, "hole_density_of_states_mass_mₑ": 23, "effective_density_of_valence_states_at_300_K_per_cm3": 2.9e+21, "distance_to_the_next_valence_band_of_its_spin_eV": 0.0, "distance_to_the_valence_top_of_the_other_spin_eV": 2.05}, "ground_state": {"method": "r²SCAN+rVV10", "program": "our DFT code", "energy_above_hull_meV_per_atom": 5, "magnetic_order_without_the_4f_moments_of_Dy": "ferromagnetic", "kind_of_order_is_decided_in_this_method": false}, "notes_on_the_results": {"notes": ["Holes: 90 mₑ in the ab plane and 1500 along c, with a harmonic mean of 130. Their density-of-states mass, that of one band with both spins which would hold as many carriers as all their valleys do, is 23.5 mₑ. At the edge's own wavevector, the next band of its spin lies 0.05 eV lower. Among the states within 0.1 eV of the edge, that vertical distance falls to zero. The other spin's edge lies about 2.05 eV lower.", "The gap of these bands, 0.72 eV, is well under HSE06's, 2.87, so their edges may be other states than the real ones, or have other shapes.", "The conduction band may be cerium's 4f, which r²SCAN misplaces.", "The remaining notes are on the crystal's structure and ground state.", "The magnetic order is undecided, since the lowest states are too close to rank with confidence.", "The gap depends on the order: in r²SCAN+rVV10 and on the same k-points, another state, with opposed spins and no net moment, has a gap that is 0.05 eV wider."]}, "run_times": {"this_property": ["Our DFT code, r²SCAN+rVV10 single point with band energies, 5 runs (16 atoms, 98 k-points, spin-polarised): from 26 s (bands at 41 k-points) to 66 s (bands at 320 k-points) on 16 vCPUs (Intel Xeon), summing to 3.6 min.", "BoltzTraP2, band interpolation and Boltzmann transport (16 atoms, 15 bands, 92 irreducible k-points): 4 s on 4 vCPUs (Intel Xeon).", "Together these used 58 vCPU-minutes."]}}